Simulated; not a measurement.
{"formula": "Nb2Pd3Se8", "space_group": "Pbam", "property": "point defect", "of": {"defect": "Nb vacancy"}, "method": {"name": "HSE06 supercell at one k-point, with the atoms held where r²SCAN left them after a search in PBEsol, and corrected for its size", "program": "VASP 6.6.1, with our DFT code for the band gap and the permittivities, and pydefect 0.10.1 for the correction"}, "notes": ["Charges from +3 to −5 were calculated, in a supercell of 78 atoms whose images lie 10.8 Å apart. There, at one mean-value k-point, away from Γ, VASP relaxed 69 defect structures with PBEsol, and then, with r²SCAN, the best at each charge that the defect held. A relaxation stops, often at its first step in the second functional, once it is predicted to gain under 4 meV more in the first or 8 meV in the second, and that gain is counted. One that runs out of steps may have up to 50 meV left. The size correction (after Kumagai and Oba) uses a static permittivity of 12.9 to 19.2 by axis.", "At a charge of −3 or above, the vacancy's holes can bond the anions around it in many ways. So further starting structures brought those anions together, or moved one towards the empty site. The most promising new structures, if any, were also relaxed in r²SCAN, and count where it finds them clearly lower. A still lower one isn't ruled out."], "caution": "Some of these results are doubtful; see the notes after them.", "structure": {"cell": {"a": 11.029, "b": 15.384, "c": 3.592}, "sites": [["Pd", "2a", 0, 0, 0], ["Pd", "4g", 0.1398, 0.2776, 0], ["Nb", "4h", 0.2, 0.8776, 0.5], ["Se", "4g", 0.0316, 0.8427, 0], ["Se", "4g", 0.2227, 0.0011, 0], ["Se", "4h", 0.0672, 0.3756, 0.5], ["Se", "4h", 0.2341, 0.7131, 0.5]], "relaxed_in": "r²SCAN", "starting_structure": "a calculated one from the Materials Project"}, "values": {"host_band_gap_eV": 1.01, "stable_charges": [1, 0, -1], "transition_levels": [{"charges": "+1/0", "above_valence_band_eV": 0.57, "below_conduction_band_eV": 0.43}, {"charges": "0/-1", "above_valence_band_eV": 0.75, "below_conduction_band_eV": 0.25}]}, "ground_state": {"method": "r²SCAN", "program": "our DFT code", "energy_above_hull_meV_per_atom": 0, "magnetic_order": "none"}, "notes_on_the_results": {"notes": ["VASP then ran HSE06 on four of the defect's structures and on the perfect cell, with the atoms held. Those are the states that were stable in r²SCAN or might become so, and the hybrid hasn't tested any other charge. The valence-band top is the perfect cell's highest level, moved by r²SCAN's step from its k-point to the true top, and the gap of 1.0 eV is HSE06's by our DFT code.", "As the Fermi level rises through the gap, the defect's charge goes from +1 to 0, then −1. (+1/0) lies 0.57 eV above the valence-band top and 0.43 eV below the conduction-band bottom. (0/−1) lies 0.75 eV above the valence-band top and 0.25 eV below the conduction-band bottom.", "Counting from the valence-band top, the study from r²SCAN's energies, in the same gap, has (+1/0) at 0.52 eV; (0/−1) at 0.71 eV.", "At a charge of −1, one Pd atom nearby moves 1.0 Å towards the site, and then has 4 Se at 2.45 to 2.49 Å and 1 Nb at 2.90 Å, and 4 atoms have between them formed 2 Se–Se bonds of 2.47 Å. At a charge of 0, with one unpaired electron and 66% of the atoms' spin on two Pd and two Se, one Se atom nearby moves 3.0 Å, into the empty site, and then has 3 Se at 2.42 to 2.55 Å and 2 Pd at 2.94 Å. At a charge of +1, one Se atom nearby moves 3.1 Å, into the empty site, and then has 3 Se at 2.45 to 2.50 Å.", "At a charge of 0 and +1 it has in effect become Se on Nb's site beside a vacancy of Se. No barrier to that change was calculated, so a plain vacancy may persist, with other levels. Only the nearest neighbours are listed, so longer bonds may be left out.", "The charge 0 is stable by only 0.09 eV, which is within this method's error, so it may not be stable at all.", "The remaining notes are on the crystal's structure and ground state.", "At its size, the gap in r²SCAN is typically 20 to 40% too narrow, by our tests, and can be under half the real one."], "on_the_method": {"known_error": "This sort of defect wasn't checked systematically, but donors' levels deeper than 0.1 eV were 0.3 eV from measured ones on average, and anion vacancies' 0.5 eV."}}, "run_times": {"this_property": ["Our DFT code, r²SCAN single point (26 atoms, 20 k-points): 37 s on 4 vCPUs (Intel Xeon).", "Our DFT code, HSE06 single point with band energies (26 atoms, 24 k-points, bands at 4 k-points): 7.4 min on 32 vCPUs (Intel Xeon).", "Our DFT code, HSE06 single point (26 atoms, 24 k-points): 7.0 min on 32 vCPUs (Intel Xeon).", "Our DFT code, r²SCAN single point with band energies (26 atoms, 32 k-points, bands at 4 k-points): 84 s on 4 vCPUs (Intel Xeon).", "Our DFT code, r²SCAN DFPT Γ-point phonons, permittivity and Born charges with their ground state (26 atoms, 72 k-points, further k-points of its own for the field's response): 11 min on 16 vCPUs (Intel Xeon).", "pydefect, finite-size charge corrections, 93 runs: 1 to 4 s each on 4 vCPUs, summing to 3.8 min.", "Its runs, timed or not, include those on the perfect crystal, and the semilocal search for the defect's structures."]}}